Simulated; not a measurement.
{"formula": "AlCrTaO6", "space_group": "P4_2nm", "property": "Bader charges", "method": {"name": "r²SCAN+U (U = 1 eV on Cr), with Bader's analysis of the density", "program": "our DFT code", "known_error": "In our tests on over 100 crystals, our DFT code's and VASP's mean charges of an element differed by 0.01 e in the median, and by about 0.3 e at most, in perchlorates, where our DFT code's match a calculation with all the electrons."}, "notes": ["A Bader charge is not an oxidation state: in a salt it's usually smaller, and in an alloy it also counts how the atoms share the space.", "Our own script averages the atoms' charges, and gives any maximum of the density on a bond between two like atoms of a non-metal or metalloid to those atoms.", "The values leave out spin–orbit coupling.", "The remaining notes are on the crystal's structure and ground state.", "r²SCAN+U can choose the wrong magnetic order, or give one to a crystal that really has none."], "structure": {"cell": {"a": 4.515, "c": 8.84}, "sites": [["Al", "2a", 0, 0, 0], ["Cr", "2a", 0, 0, 0.331], ["Ta", "2a", 0, 0, 0.6618], ["O", "4c", 0.1904, 0.1904, 0.165], ["O", "4c", 0.2019, 0.2019, 0.8368], ["O", "4c", 0.2029, 0.2029, 0.4971]], "relaxed_in": "r²SCAN+U (U = 1 eV on Cr)", "starting_structure": "a calculated one from the Alexandria database"}, "values": {"mean_charges_e": {"Al": 2.6, "Cr": 2.12, "Ta": 3.07, "O": -1.3}, "mean_basin_volumes_Å3": {"Al": 3.2, "Cr": 6.8, "Ta": 8.8, "O": 11.9}}, "ground_state": {"method": "r²SCAN+U", "program": "our DFT code", "energy_above_hull_meV_per_atom": 59, "magnetic_order": "ferromagnetic"}, "notes_on_the_results": {"notes": ["The remaining notes are on the crystal's structure and ground state.", "In our tests on oxides of tetravalent or pentavalent Cr, so narrow a gap in r²SCAN with a U was typically a quarter of HSE06's. So it may be several times too narrow, though the only one that we could set against measurement was too wide."]}, "run_times": {"this_property": ["Our DFT code, r²SCAN+U single point with Bader charges (18 atoms, 256 k-points, spin-polarised): 24 s on 16 vCPUs (AMD EPYC)."]}}